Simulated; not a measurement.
{"reaction": "Co(tBu-dad)2 → Co(tBu-dad) + tBu-dad", "what": "Loss of tBu-dad from bis(1,4-di-tert-butyl-1,4-diazabutadiene)cobalt as a neutral molecule, in the gas", "ligands": {"tBu-dad": "1,4-di-tert-butyl-1,4-diazabutadiene"}, "about": "Each species is calculated as one uncharged molecule in vacuum, in its lowest form found, whatever its form in a real solid, liquid or vapour. Molecules are chosen to fill series, and some have never been made.", "method": {"program": "The DFT code, in Gaussian basis sets, with all electrons and scalar relativity (X2C).", "structures": "Shapes, conformers and spins were searched with the learned potential OrbMol-v2. The lowest few of each spin were then relaxed in PBE0-D3(BJ), which also gave the harmonic vibrations. That used x2c-TZVPPall on C and H, and the energies' basis on other atoms.", "energies": "Single points on those structures, each with a search for lower electronic states, in x2c-TZVPPall (quadruple zeta from K on) with added diffuse functions, and with no counterpoise correction. Open shells are unrestricted, and so is a singlet where that lowers it. Each species has the spin that is lowest in ωB97M-V, which is the main method. ωB97M(2) is a double hybrid. Its second-order term can fail badly for a partly filled d shell, above all in the first row.", "thermal_terms": "An ideal gas at 1 bar, of rigid rotors with PBE0-D3(BJ)'s unscaled harmonic vibrations. The entropy of modes under about 100 cm⁻¹ is damped by Grimme's formula. Only one conformer counts, so entropies and free energies of floppy molecules are rough. All the methods share these terms, and the spin–orbit shift.", "charges_and_bond_orders": "Intrinsic charges and spin populations come from the DFT code's own form of intrinsic atomic orbitals, and bond orders are Wiberg–Mayer indices in similar orbitals.", "spin_orbit_coupling": "Only degenerate radicals' first-order lowering is counted, from their PBE0 orbitals, or for a free atom from the DFT code's built-in PBE atom."}, "check_against_measurements": "This reaction counts as unchecked, as the check had too few cases like it. On 25 measured binding enthalpies of neutral ligands (mostly CO on transition metals, and amines and ethers on group 13), ωB97M-V is off by a mean of 13 kJ/mol (12%), and misses the marks that were set beforehand.", "check_of_the_search": "Of 139 random reactions that were searched again, with 2.5 times the effort and other random starts, 0 of 263 species and 2 of 32 saddles came out over 4 kJ/mol lower. The largest fall in a barrier was 41 kJ/mol (13%). The reaction enthalpies moved by a mean of 0.1 kJ/mol (0.04%). That leaves out 1 whose repeat hadn't ended.", "doubts": ["Some of these results are doubtful; see the notes after them."], "products_less_reactants": {"enthalpy_at_298_K_kJ_per_mol": {"ωB97M-V": 326.9, "PBE0-D3(BJ)": 339.2, "r²SCAN-D4": 351.1, "ωB97M(2)": 314.7}, "agreement": "The 4 values agree on its sign. They span 36 kJ/mol, or 11% of ωB97M-V's.", "its_parts_kJ_per_mol": {"ωB97M-V electronic energy": 333.0, "spin–orbit shift": 0.0, "PBE0-D3(BJ) zero-point energy": -6.9, "heating to 298 K": 0.7}, "PBE0-D3(BJ)_entropy_at_298_K_J_per_mol_K": 220, "ωB97M-V_Gibbs_energy_at_1_bar_kJ_per_mol": {"298 K": 261, "500 K": 215, "700 K": 169}, "D3(BJ)_dispersion's_part_of_PBE0's_value_kJ_per_mol": 55.9}, "the_broken_bond_in_PBE0-D3(BJ)": {"ligand": "tBu-dad", "binds": "by 2 of its 2 possible donor atoms", "distances_Å": {"Co–N": [1.97, 1.97]}, "sum_of_those_bonds'_orders": 0.78, "ligand's_intrinsic_charge_e": -0.59, "ligand's_Bader_charge_e": -0.6, "electronic_energy_to_part_the_unrelaxed_fragments_kJ_per_mol": 434, "their_relaxation_afterwards_kJ_per_mol": {"the rest": -5, "the ligand": -83}}, "ceilings_on_the_rate": {"method": "A rough ceiling, as no path was searched: the equilibrium constant, times the rate at which the two products would rejoin if every collision of hard spheres 5 Å across did so, and at most kT/h. A barrier to rejoining, a change of spin or the need to line up makes the real rate lower, perhaps by powers of ten. It's the forward rate alone, in the high-pressure limit, so a small molecule at a reactor's pressure can be far slower, and a surface far faster. The rates aren't checked against measurements, and an error of 10 kJ/mol changes one 8-fold at 300 °C. The methods share their entropies, whose error can be tenfold too, and isn't in the spread.", "200 °C": {"log10_of_the_rate_per_s": {"ωB97M-V": -14.8, "PBE0-D3(BJ)": -16.2, "r²SCAN-D4": -17.5, "ωB97M(2)": -13.5}, "spread_across_methods_in_powers_of_ten": 4.0, "in_ωB97M-V": {"set_by": "the products' parting", "ΔH_kJ_per_mol": 325, "log10_of_the_prefactor_of_exp(−ΔH/RT)_per_s": 21.0}}, "300 °C": {"log10_of_the_rate_per_s": {"ωB97M-V": -8.5, "PBE0-D3(BJ)": -9.6, "r²SCAN-D4": -10.7, "ωB97M(2)": -7.4}, "spread_across_methods_in_powers_of_ten": 3.3, "in_ωB97M-V": {"set_by": "the products' parting", "ΔH_kJ_per_mol": 323, "log10_of_the_prefactor_of_exp(−ΔH/RT)_per_s": 20.9}}, "400 °C": {"log10_of_the_rate_per_s": {"ωB97M-V": -4.1, "PBE0-D3(BJ)": -5.1, "r²SCAN-D4": -6.0, "ωB97M(2)": -3.1}, "spread_across_methods_in_powers_of_ten": 2.8, "in_ωB97M-V": {"set_by": "the products' parting", "ΔH_kJ_per_mol": 321, "log10_of_the_prefactor_of_exp(−ΔH/RT)_per_s": 20.8}}}, "species": [{"species": "Co(tBu-dad)2", "name": "bis(1,4-di-tert-butyl-1,4-diazabutadiene)cobalt", "formula": "C20H40CoN4", "spin": "doublet", "⟨S²⟩_in_ωB97M-V": 2.442, "spins_tried": ["doublet", "quartet"], "electronic_energies_of_other_low_spins_over_this_one_kJ_per_mol": {"broken-symmetry quartet (a mixture of spins, with ⟨S²⟩ = 4.62 in ωB97M-V)": {"ωB97M-V": 27.9, "PBE0-D3(BJ)": 28.1, "r²SCAN-D4": 41.6, "ωB97M(2)": 38.9}}, "starts_relaxed": {"by the learned potential": 98, "by DFT, until clearly higher": 4}, "in_PBE0-D3(BJ)": {"bonds_to_the_centre": [{"ligand": "tBu-dad", "count": 2, "binds": "by 2 of its 2 possible donor atoms", "distances_Å": {"Co–N": [1.97, 1.97]}, "sum_of_those_bonds'_orders": 0.78, "ligand's_intrinsic_charge_e": -0.59}], "angles_degrees": {"N–Co–N": [84, 123, 124]}, "centre's_charge_e": {"intrinsic": 1.18, "Bader": 1.19}, "centre's_intrinsic_spin_population": 2.54, "dipole_moment_D": 0.0, "highest_filled_level_eV": -4.43, "orbital_gap_eV": 2.96, "zero_point_energy_kJ_per_mol": 1515.6, "entropy_at_298_K_J_per_mol_K": 783, "strongest_harmonic_infrared_bands_[cm⁻¹,km/mol]": [[1254, 480], [1298, 157], [1530, 212], [3046, 150], [3132, 455]], "atoms_Å": "Co 0.000 0.000 0.000; C -0.642 3.786 1.333; C -1.396 2.749 0.501; C -2.902 2.969 0.630; C -0.998 2.890 -0.962; N -1.024 1.400 0.933; C -1.365 0.980 2.141; C -0.972 -0.309 2.524; N -0.274 -1.027 1.658; C 0.139 -2.388 2.009; C 1.034 -2.900 0.889; C -1.090 -3.289 2.126; C 0.924 -2.400 3.320; H -0.896 3.702 2.391; H 0.436 3.644 1.230; H -0.888 4.798 1.003; H -3.447 2.210 0.066; H -3.176 3.951 0.239; H -3.232 2.921 1.669; H 0.070 2.704 -1.090; H -1.534 2.167 -1.578; H -1.223 3.894 -1.327; H -1.932 1.599 2.830; H -1.242 -0.688 3.505; H 1.927 -2.279 0.796; H 0.510 -2.871 -0.067; H 1.345 -3.928 1.085; H -1.645 -3.297 1.186; H -0.796 -4.314 2.360; H -1.761 -2.939 2.913; H 0.310 -2.081 4.164; H 1.784 -1.731 3.254; H 1.287 -3.408 3.534; C -2.782 -1.051 -1.196; C -1.737 -1.224 -2.290; C -2.201 -0.484 -3.544; C -1.565 -2.712 -2.593; N -0.477 -0.670 -1.790; C 0.572 -0.594 -2.594; C 1.764 -0.077 -2.071; N 1.775 0.297 -0.801; C 2.994 0.863 -0.220; C 3.297 2.215 -0.866; C 4.180 -0.084 -0.406; C 2.746 1.060 1.269; H -3.737 -1.480 -1.505; H -2.932 0.006 -0.972; H -2.461 -1.542 -0.276; H -1.504 -0.614 -4.373; H -3.175 -0.859 -3.866; H -2.293 0.584 -3.342; H -0.810 -2.871 -3.366; H -2.505 -3.146 -2.940; H -1.249 -3.248 -1.696; H 0.531 -0.917 -3.630; H 2.642 0.007 -2.705; H 4.189 2.663 -0.422; H 2.460 2.900 -0.720; H 3.467 2.109 -1.939; H 4.426 -0.223 -1.460; H 5.065 0.316 0.092; H 3.956 -1.062 0.022; H 1.882 1.706 1.433; H 2.541 0.105 1.755; H 3.616 1.513 1.748"}}, {"species": "Co(tBu-dad)", "name": "(1,4-di-tert-butyl-1,4-diazabutadiene)cobalt", "formula": "C10H20CoN2", "spin": "doublet", "⟨S²⟩_in_ωB97M-V": 1.788, "spins_tried": ["doublet", "quartet", "sextet"], "electronic_energies_of_other_low_spins_over_this_one_kJ_per_mol": {"quartet": {"ωB97M-V": 5.6, "PBE0-D3(BJ)": -4.5, "r²SCAN-D4": -10.0, "ωB97M(2)": -6.4}, "sextet": {"ωB97M-V": 49.2, "PBE0-D3(BJ)": 26.1, "r²SCAN-D4": 42.5, "ωB97M(2)": 60.3}}, "starts_relaxed": {"by the learned potential": 62, "by DFT, until clearly higher": 4}, "in_PBE0-D3(BJ)": {"bonds_to_the_centre": [{"ligand": "tBu-dad", "count": 1, "binds": "by 2 of its 2 possible donor atoms", "distances_Å": {"Co–N": [1.925, 1.962]}, "sum_of_those_bonds'_orders": 0.86, "ligand's_intrinsic_charge_e": -0.58}], "angles_degrees": {"N–Co–N": [89]}, "centre's_charge_e": {"intrinsic": 0.58, "Bader": 0.6}, "centre's_intrinsic_spin_population": 1.88, "dipole_moment_D": 0.55, "highest_filled_level_eV": -4.15, "orbital_gap_eV": 2.55, "zero_point_energy_kJ_per_mol": 754.6, "entropy_at_298_K_J_per_mol_K": 521, "strongest_harmonic_infrared_bands_[cm⁻¹,km/mol]": [[1253, 301], [1295, 115], [1524, 170], [3127, 134], [3130, 123]], "atoms_Å": "Co 0.000 0.000 0.000; C -1.617 -0.909 -2.676; C -2.608 -0.205 -1.759; C -3.172 1.023 -2.473; C -3.736 -1.170 -1.397; N -1.869 0.192 -0.565; C -2.477 0.828 0.422; C -1.743 1.200 1.562; N -0.447 0.910 1.636; C 0.324 1.293 2.816; C 0.319 2.811 2.988; C 1.752 0.817 2.586; C -0.239 0.617 4.065; H -2.095 -1.239 -3.600; H -0.798 -0.234 -2.939; H -1.198 -1.787 -2.177; H -2.369 1.721 -2.718; H -3.676 0.734 -3.398; H -3.895 1.546 -1.845; H -4.252 -1.513 -2.296; H -4.472 -0.692 -0.749; H -3.336 -2.039 -0.872; H -3.536 1.073 0.377; H -2.254 1.722 2.367; H -0.690 3.186 3.167; H 0.705 3.293 2.088; H 0.942 3.105 3.835; H 2.394 1.070 3.431; H 2.164 1.285 1.688; H 1.770 -0.268 2.451; H -1.259 0.946 4.269; H -0.252 -0.467 3.933; H 0.371 0.854 4.939"}}, {"species": "tBu-dad", "name": "1,4-di-tert-butyl-1,4-diazabutadiene", "formula": "C10H20N2", "smiles": "CC(C)(C)N=CC=NC(C)(C)C", "spin": "singlet"}], "notes_on_the_results": {"doubts": ["In ωB97M-V, Co(tBu-dad)2 is a mixture of spins (⟨S²⟩ is 2.44, against 0.75 for a pure doublet), and its energy isn't corrected for that.", "In ωB97M-V, Co(tBu-dad) is a mixture of spins (⟨S²⟩ is 1.79, against 0.75 for a pure doublet), and its energy isn't corrected for that.", "The methods disagree on the spin of Co(tBu-dad): the quartet is lower in PBE0-D3(BJ) and r²SCAN-D4 and ωB97M(2). Every value is for the doublet."]}, "run_times": ["search over shapes, conformers and spins, with the learned potential OrbMol-v2, 3 runs (32 to 65 atoms): 171 to 2,079 s each on 4 vCPUs (AMD EPYC).", "PBE0-D3(BJ) relaxations and vibrations, in the DFT code (65 atoms): 10,504 s on 32 vCPUs (AMD EPYC).", "single points in four functionals, with PBE0's charges and bond orders, in the DFT code, 2 runs (65 atoms): 2,267 to 3,709 s each on 32 vCPUs (AMD EPYC).", "PBE0-D3(BJ) relaxations and vibrations, in the DFT code, 2 runs (32 to 33 atoms): 100 to 3,572 s each on 16 vCPUs (AMD EPYC).", "single points in four functionals, with PBE0's charges and bond orders, in the DFT code, 4 runs (32 to 33 atoms): 71 to 1,053 s each on 16 vCPUs (AMD EPYC).", "PBE0-D3(BJ) single points of the two unrelaxed fragments, in the DFT code (33 atoms): 99 s on 16 vCPUs (AMD EPYC)."]}